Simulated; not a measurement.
{"formula": "Gd6WO12", "space_group": "R-3", "property": "electric field gradients and quadrupole couplings", "method": {"name": "r²SCAN", "program": "dft", "known_error": "In our tests on 74 crystals, none a known magnet or with a U, 83 quadrupole couplings lay typically 10% from the measured ones, but small ones can be far off, and in four salts with nearly degenerate d orbitals Fe's Mössbauer splittings were mostly 1.6 to 3 times too large."}, "notes": ["The gradients are for atoms at rest. Vzz is the tensor's principal value of largest size. A coupling is the size of eQVzz/h, for the isotope's tabulated quadrupole moment Q (Stone, IAEA, INDC(NDS)-0833, 2021). A site's number counts its element's sites in the structure's order.", "Spin–orbit coupling is left out, which can move the gradients at and beside Gd and W. In our tests it moved some heavy elements' by next to nothing, and Bi's in Bi₂Se₃ by over half.", "The gradient at Gd is less sure than the known error says: in our tests on three metals, Gd's was 0.4 to 1.6 times the measured one.", "We haven't compared a gradient at W with measurement, so the known error doesn't cover it.", "The gradients are those of the magnetic state, whose order, uneven filling of the orbitals or slight distortion can give a site a gradient or an asymmetry that the structure's symmetry forbids. Where it makes a site's atoms differ, the largest is given. An NQR line leaves out the hyperfine field of that order, which would split it.", "The remaining notes are on the crystal's structure and ground state.", "In a wide-gap oxide of Ti, V, Nb, Ta, Mo or W, the gap in r²SCAN is typically 0 to 15% below the measured edge of absorption, by our tests.", "With spin–orbit coupling a gap in r²SCAN is usually too narrow, so it needn't be nearer the real one than the gap without.", "r²SCAN can choose the wrong magnetic order, or give one to a crystal that really has none."], "caution": "Some of these results are doubtful; see the notes after them.", "structure": {"cell": {"a": 9.896, "c": 9.472}, "sites": [["Gd", "18f", 0.0441, 0.2558, 0.6448], ["W", "3a", 0, 0, 0], ["O", "18f", 0.034, 0.2242, 0.4013], ["O", "18f", 0.0386, 0.1808, 0.8893]], "relaxed_in": "r²SCAN", "starting_structure": "a calculated one from the Materials Project"}, "values": {"sites": {"Gd": {"Vzz_1e21_V_per_m2": -25.4, "asymmetry": 0.4, "isotope": "155Gd", "quadrupole_coupling_size_MHz": 781, "highest_NQR_line_MHz": 401}, "W": {"Vzz_1e21_V_per_m2": 15.8, "asymmetry": 0.0}, "O1": {"Vzz_1e21_V_per_m2": 2.23, "asymmetry": 0.92, "Vzz_axis": "at 86° to its shortest bond (to Gd)", "isotope": "17O", "quadrupole_coupling_size_MHz": 1.38, "highest_NQR_line_MHz": 0.369}, "O2": {"Vzz_1e21_V_per_m2": 1.15, "asymmetry": 0.64, "Vzz_axis": "at right angles to c", "isotope": "17O", "quadrupole_coupling_size_MHz": 0.713, "highest_NQR_line_MHz": 0.2}}}, "ground_state": {"method": "r²SCAN", "program": "dft", "energy_above_hull_meV_per_atom": 0, "magnetic_order": "antiferromagnetic"}, "notes_on_the_results": {"notes": ["By Löwdin's projections, O1's p orbital along the axis of Vzz holds 1.64 electrons, and the two across it 1.67 each on average; O2's p orbital along the axis of Vzz holds 1.64 electrons, and the two across it 1.66 each on average. These counts move charge from anions to cations, so they compare only between sites with like neighbours, and to about 0.03 electron. So small an imbalance says little about the gradient.", "Where the asymmetry is near 1, Vzz's sign and axis say little."]}, "run_times": {"this_property": ["r²SCAN single point with electric field gradients (19 atoms, 160 k-points, spin-polarised): 29 s on 16 vCPUs (AMD EPYC).", "r²SCAN single point (19 atoms, 160 k-points, spin-polarised): 34 s on 16 vCPUs (AMD EPYC).", "Together these used 17 vCPU-minutes."]}}